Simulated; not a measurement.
{"formula": "MgSiN2", "space_group": "Pna2_1", "property": "spontaneous polarisation and its reversal", "method": {"name": "r²SCAN, by the Berry phase along a path from a relaxed non-polar structure, at 0 K", "program": "The DFT code, with our own scripts for that structure, the path, the branch and the barrier", "known_error": "No measurement tests this route's polarisation, but those of 22 ferroelectric phases were typically 28% from the measured ones in our tests."}, "notes": ["The polarisation by this route is the change from the reference, a non-polar structure halfway to the reversed crystal, on the one branch that the Berry phase follows over 7 points of a path from there to the crystal, which are interpolated and not relaxed. It is the charge that this route carries, and one that moves other atoms, or turns whole molecules, can give another size or the opposite sign.", "The reference was relaxed with its symmetry held, and is given with its own axes, origin and order of sites.", "The shifts of the crystal's sites run from the reference to the crystal, and are measured from the mean of the N atoms.", "The reference is the top of the path. Another route could be easier.", "The ideal field comes from the path's steepest slope of the energy against the polarisation, with the whole crystal turning over at once. Real crystals switch at far lower fields, by moving the walls between domains, if they don't break down first.", "References were sought only in the crystal's primitive cell. An antipolar order that needs a larger cell wasn't tried, and could lie far lower, even below the crystal.", "The remaining notes are on the crystal's structure and ground state.", "The gap in r²SCAN is typically 20 to 30% too narrow, by our tests."], "caution": "Some of these results are doubtful; see the notes after them.", "structure": {"cell": {"a": 5.271, "b": 6.454, "c": 4.985}, "sites": [["Mg", "4a", 0.0846, 0.1228, 0], ["Si", "4a", 0.0701, 0.6255, 0.0124], ["N", "4a", 0.0484, 0.5953, 0.3594], ["N", "4a", 0.1094, 0.1557, 0.423]], "relaxed_in": "r²SCAN", "starting_structure": "a calculated one from the Materials Project"}, "values": {"spontaneous_polarisation_μC_per_cm2": null, "switching_barrier_upper_bound_meV_per_atom": 267, "polar_well_depth_upper_bound_meV_per_atom": 267, "ideal_switching_field_upper_bound_MV_per_cm": 55.0, "polarisation_by_this_route_μC_per_cm2": 131, "its_components_along_the_axes_μC_per_cm2": {"c": 131}, "quanta_between_branches_μC_per_cm2": {"c": 47.1}, "shifts_along_the_polarisation_Å": {"Mg": 0.54, "Si": 0.6, "N1": -0.16, "N2": 0.16}, "reference_band_gap_eV": 3.49, "reference_energy_above_the_crystal_meV_per_atom": 267, "reference_structure": {"space_group": "Pnma", "cell": {"a": 5.398, "b": 4.255, "c": 6.91}, "sites": [["Mg", "4c", 0.0762, 0.25, 0.1228], ["Si", "4c", 0.0712, 0.25, 0.6287], ["N", "4c", 0.3982, 0.25, 0.6545], ["N", "4c", 0.4501, 0.25, 0.0999]]}}, "ground_state": {"method": "r²SCAN", "program": "dft", "energy_above_hull_meV_per_atom": 0, "magnetic_order": "none"}, "notes_on_the_results": {"notes": ["The polarisation is given as this route's and not as the crystal's, since the route breaks covalent bonds of N and Si, and so doesn't show that a field could reverse the crystal.", "The path has a gap at every point that was calculated.", "Another reference, in space group I4_1/amd, lies 445 meV per atom above the crystal. Its unrelaxed path's barrier is 445 meV per atom. It gives the same polarisation.", "The remaining notes are on the crystal's structure and ground state.", "Learned potentials relaxed some other structures of this formula and put them higher, and DFT didn't calculate them, so one may still be lower."]}, "run_times": {"this_property": ["r²SCAN relaxation, 4 runs (16 atoms): from 7 s (64 k-points, 2 steps) to 37 s (72 k-points, 11 steps) on 4 vCPUs (AMD EPYC), summing to 87 s.", "r²SCAN single point, 3 runs: from 3 s (8 atoms, 600 k-points) to 8 s (16 atoms, 240 k-points) on 4 vCPUs (AMD EPYC), summing to 16 s.", "r²SCAN single point with band energies (16 atoms, 72 k-points, bands at 89 k-points): 5 s on 16 vCPUs (Intel Xeon).", "r²SCAN single point with band energies, 4 runs: from 2 s (8 atoms, 128 k-points, bands at 6 k-points) to 4 s (16 atoms, 72 k-points, bands at 4 k-points) on 4 vCPUs (AMD EPYC), summing to 11 s.", "r²SCAN single point with Berry-phase polarisation, 14 runs (16 atoms): from 12 s (144 k-points) to 45 s (120 k-points) on 4 vCPUs, summing to 5.4 min.", "Together these used 30 vCPU-minutes."]}}